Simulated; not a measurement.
{"formula": "Li4Sc3PuSe8", "space_group": "R-3m", "property": "electric field gradients and quadrupole couplings", "method": {"name": "r²SCAN", "program": "dft", "known_error": "In our tests on 74 crystals, none a known magnet or with a U, 83 quadrupole couplings lay typically 10% from the measured ones, but small ones can be far off, and in four salts with nearly degenerate d orbitals Fe's Mössbauer splittings were mostly 1.6 to 3 times too large."}, "notes": ["The gradients are for atoms at rest. Vzz is the tensor's principal value of largest size. A coupling is the size of eQVzz/h, for the isotope's tabulated quadrupole moment Q (Stone, IAEA, INDC(NDS)-0833, 2021). A site's number counts its element's sites in the structure's order.", "Spin–orbit coupling is left out, which can move the gradients at and beside Pu. In our tests it moved some heavy elements' by next to nothing, and Bi's in Bi₂Se₃ by over half.", "The remaining notes are on the crystal's structure and ground state.", "A partly filled 5f shell has several states in r²SCAN, and a calculation can end in one that is up to 0.1 eV per atom above the lowest, with another gap and another ranking of the magnetic orders.", "r²SCAN puts the filled 5f levels of plutonium too high and the empty ones too low, so the real gap may be much wider than r²SCAN's.", "With spin–orbit coupling a gap in r²SCAN is usually too narrow, so it needn't be nearer the real one than the gap without.", "r²SCAN can choose the wrong magnetic order, or give one to a crystal that really has none."], "caution": "Some of these results are doubtful; see the notes after them.", "values": {"sites": {"Li1": {"Vzz_1e21_V_per_m2": -0.006, "asymmetry": 0.42, "isotope": "7Li", "quadrupole_coupling_size_MHz": 0.0059, "highest_NQR_line_MHz": 0.0031}, "Li2": {"Vzz_1e21_V_per_m2": 0.013, "asymmetry": 0.55, "isotope": "7Li", "quadrupole_coupling_size_MHz": 0.013, "highest_NQR_line_MHz": 0.007}, "Sc": {"Vzz_1e21_V_per_m2": -0.49, "asymmetry": 0.89, "isotope": "45Sc", "quadrupole_coupling_size_MHz": 2.6, "highest_NQR_line_MHz": 0.511}, "Pu": {"Vzz_1e21_V_per_m2": null}, "Se1": {"Vzz_1e21_V_per_m2": -1.59, "asymmetry": 0.07}, "Se2": {"Vzz_1e21_V_per_m2": -6.1, "asymmetry": 0.27}}}, "structure": {"cell": {"a": 7.886, "c": 19.246}, "sites": [["Li", "3a", 0, 0, 0], ["Li", "9e", 0.5, 0, 0], ["Sc", "9d", 0.5, 0, 0.5], ["Pu", "3b", 0, 0, 0.5], ["Se", "6c", 0, 0, 0.2464], ["Se", "18h", 0.1589, 0.8411, 0.0846]], "relaxed_in": "r²SCAN", "starting_structure": "a calculated one from the Alexandria database"}, "ground_state": {"method": "r²SCAN", "program": "dft", "energy_above_hull_meV_per_atom": 15, "magnetic_order": "ferromagnetic", "kind_of_order_is_decided_in_this_method": false}, "notes_on_the_results": {"notes": ["In 10²¹ V/m², Vzz comes out as +8.96 (asymmetry 0.52) at Pu. That isn't given as a value, since the f shell may be partly filled, and this calculation can't be relied on for which of its orbitals are filled.", "The gradients are those of the magnetic state, whose order, uneven filling of the orbitals or slight distortion can give a site a gradient or an asymmetry that the structure's symmetry forbids. Where it makes a site's atoms differ, the largest is given. Vzz runs from ±0.43 to 0.49 at Sc and from −6.10 to −4.85 at Se2. An NQR line leaves out the hyperfine field of that order, which would split it.", "Where the asymmetry is near 1, Vzz's sign and axis say little.", "The remaining notes are on the crystal's structure and ground state.", "The ground state's moments on plutonium are the spins alone, without the orbital moments that spin–orbit coupling brings. The real moments on plutonium, and their order, may be quite different, or they may vanish.", "The magnetic order is undecided, since the lowest states are too close to rank with confidence."]}, "run_times": {"this_property": ["r²SCAN single point with electric field gradients (16 atoms, 120 k-points, spin-polarised): 41 s on 16 vCPUs (AMD EPYC)."]}}